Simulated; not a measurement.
{"formula": "Ba6PdAg", "space_group": "P-31c", "property": "electric field gradients and quadrupole couplings", "method": {"name": "r²SCAN", "program": "our DFT code", "known_error": "These runs use our DFT code's usual PAW data, as the ground state did."}, "notes": ["The gradients are for atoms at rest. Vzz is the tensor's principal value of largest size. A coupling is the size of eQVzz/h, for the isotope's tabulated quadrupole moment Q (Stone, IAEA, INDC(NDS)-0833, 2021).", "The gradients are those of the magnetic state, whose order, uneven filling of the orbitals or slight distortion can give a site a gradient or an asymmetry that the structure's symmetry forbids. Where it makes a site's atoms differ, the largest is given. An NQR line leaves out the hyperfine field of that order, which would split it.", "The remaining notes are on the crystal's structure and ground state.", "r²SCAN can give a metal moments that are too large, or that the real one lacks, and can choose the wrong order."], "caution": "Some of these results are doubtful; see the notes after them.", "values": {"sites": {"Ba": {"Vzz_1e21_V_per_m2": -7.26, "asymmetry": 0.3, "Vzz_axis": "at 22° to its shortest bond (to Pd)", "isotope": "137Ba", "quadrupole_coupling_size_MHz": 41.4, "highest_NQR_line_MHz": 21.0}, "Pd": {"Vzz_1e21_V_per_m2": 0.3, "asymmetry": 0.0, "isotope": "105Pd", "quadrupole_coupling_size_MHz": 4.84, "highest_NQR_line_MHz": 1.45}, "Ag": {"Vzz_1e21_V_per_m2": 0.88, "asymmetry": 0.0}}}, "structure": {"cell": {"a": 8.02, "c": 15.393}, "sites": [["Ba", "12i", 0.0002, 0.3228, 0.6209], ["Pd", "2b", 0, 0, 0], ["Ag", "2c", "1/3", "2/3", 0.25]], "relaxed_in": "r²SCAN", "starting_structure": "a calculated one from the Alexandria database"}, "ground_state": {"method": "r²SCAN", "program": "our DFT code", "energy_above_hull_meV_per_atom": null, "magnetic_order": "ferromagnetic", "kind_of_order_is_decided_in_this_method": false}, "notes_on_the_results": {"notes": ["The gradient at Pd is what is left of large parts that cancel. In our repeats of gradients over 0.3 × 10²¹ V/m² that passed our other checks, our DFT code's and VASP's sizes differed by over a quarter at 3 of 36 sites of Pd.", "At Pd and Ag, a coarser mesh of k-points may change the gradient by up to a quarter, or by 0.04 × 10²¹ V/m² where it is small.", "The remaining notes are on the crystal's structure and ground state.", "The magnetic order is undecided, since no order with opposed spins was tried.", "We don't give the energy above the hull, which is in doubt."]}, "run_times": {"this_property": ["Our DFT code, r²SCAN single point with electric field gradients (16 atoms, 320 k-points, spin-polarised): 3.8 min on 16 vCPUs (Intel Xeon).", "Our DFT code, r²SCAN single point with electric field gradients on a coarser k-mesh as a check (16 atoms, 144 k-points, spin-polarised): 4.6 min on 16 vCPUs (Intel Xeon).", "Together these used 2.2 vCPU-hours."]}}